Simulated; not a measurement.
{"conductor": "Mo (bcc)", "boundary": "Σ17 (530)[001] symmetric tilt boundary", "disorientation_deg": 28.1, "guest": "Cu", "series": ["The resistance that guests add to the Σ17 (530)[001] symmetric tilt boundary of Mo (bcc)", "The resistance that Cu adds to conductors' grain boundaries"], "method": "Landauer transmission at zero bias between two semi-infinite perfect crystals, from plane-wave PAW DFT in our DFT code, in r²SCAN, PBEsol and LAK (the meta-GGA of Lebeda, Aschebrock and Kümmel), all on one structure. The junction's potential comes from a slab of 92 atoms, with about 15 Å or more of each crystal, k-points that span 38 Å or more, a Gaussian smearing of 0.1 eV and no search for lower electronic states. Each crystal's potential comes from a bulk run of its own. The plane waves fade out smoothly around 450 eV in r²SCAN, 360 eV in PBEsol and 570 eV in LAK. The conductance per area, G, is averaged over the electrons' energies at 300 K, with the atoms at rest, and is summed over 1,077 inequivalent k-points in r²SCAN, which the program refined. With G₁ and G₂ the perfect crystals' ballistic conductances, the specific resistance is 1/G − (1/G₁ + 1/G₂)/2, a formula that takes the arriving electrons' directions to be randomised. 1 fΩ m² is 10⁻¹⁵ Ω m². Those sizes and methods are of the cell with 3.46 guests per nm². The clean boundary has the same cutoffs, in its own repeat.", "structure_found_by": "The clean boundary is flat, ordered and at 0 K. 2,924 trials on interatomic potentials, ranked by the learned potential PET-MAD, proposed its forms. r²SCAN relaxed the best in a periodic bicrystal, whose boundaries are about 13 Å apart, and this is the lowest that ended soundly, or the simplest that ties with it. It was then set between two perfect crystals at r²SCAN's lattice, which were held at the offset of that bicrystal's grains, and r²SCAN relaxed the 20 Å between them again, in a slab with about 7 Å or more of each. At 1.15 guests per nm², a learned potential proposed the guest's sites, r²SCAN relaxed 6 of them, and the lowest sound one was taken. Each denser cell starts from that site in a smaller repeat, with no new search, so it needn't be the lowest form at its coverage, and whether it would form wasn't calculated. Every cell was relaxed as a bicrystal with guests at one of its two boundaries, whose grains could part and slide, and then between perfect crystals as the clean one was. The guests are an ordered array, and not a random one. The dilute guest had no moment over 0.1 μB, so no cell has spin.", "tests": "On 15 ordered grain boundaries in 11 conductors, 25 Å of each crystal in the slab changed the resistance by at most 0.5%. Relaxing a region about 10 Å thicker around each of those boundaries changed its resistance by at most 2%. As a second code, SIESTA with TBtrans repeated 200 of our smaller ordered boundaries in PBEsol, on the same structures and by the same formula. Of those, 95 had a guest, and 183 were drawn at random. It gave no result on 2 more. Our DFT code's whole resistance differed from SIESTA's by a median 1.3%, and by at most 20%. In seven null tests, in which the guest was the host's own atom in a shaken supercell, the resistance came within 1.5% of the clean boundary's, and our margin for a real change is twice that. Without the refined run, what the guests add in the main method moved by a median 0.2% of the clean boundary's resistance, and by at most 3%, in 51 cells of 19 cases. A null test at copper's coherent twin was then 3.6% off, so without that run the margin is 7% at a boundary that reflects under a tenth.", "lab_check": "We found no usable measurement of what a known amount of an impurity adds to a boundary's resistance. On elemental metals' clean boundaries this method missed its lab check, as in earlier studies, since real polycrystals resisted up to several times as much.", "the_dilute_site": {"about": "In r²SCAN, PBEsol and RPBE, on r²SCAN's structures, scaled to each method's lattice, at a fixed length and at 0 K. A negative energy favours the boundary over the guest's lowest site in the bulk. In 20 tests, twice the area moved such an energy by about 0.04 eV on average (3 to 6% of the mean size), and by 0.2 eV at most. The lab check above isn't of these energies.", "sort": "in place of Mo", "distance_from_the_boundary's_plane_A": 0.54, "segregation_energy_eV": {"r²SCAN": -0.93, "PBEsol": -0.8, "RPBE": -0.77}}, "by_coverage": [{"guests_per_nm2": 1.15, "guests'_spacing_along_their_rows_and_between_those_A": [9.5, 9.2], "doubts": ["Some of these results are doubtful; see the notes after them."], "results": {"r²SCAN": {"specific_resistance_fOhm_m2": 0.8, "conductance_per_fOhm_m2": 0.6113, "perfect_crystal's_ballistic_conductance_per_fOhm_m2": 1.2, "percent_of_channels_reflected": 48.9, "program's_estimate_of_the_k_sum's_error_in_the_conductance_percent": 0.8}, "PBEsol": {"specific_resistance_fOhm_m2": 0.756, "conductance_per_fOhm_m2": 0.6389, "perfect_crystal's_ballistic_conductance_per_fOhm_m2": 1.24, "percent_of_channels_reflected": 48.3, "program's_estimate_of_the_k_sum's_error_in_the_conductance_percent": 0.8}, "LAK": {"specific_resistance_fOhm_m2": 0.857, "conductance_per_fOhm_m2": 0.5801, "perfect_crystal's_ballistic_conductance_per_fOhm_m2": 1.15, "percent_of_channels_reflected": 49.7, "program's_estimate_of_the_k_sum's_error_in_the_conductance_percent": 0.8}}, "clean_boundary's_specific_resistance_fOhm_m2": {"r²SCAN": 0.861, "PBEsol": 0.811, "LAK": 0.937}, "added_resistance_fOhm_m2": {"r²SCAN": -0.06, "PBEsol": -0.055, "LAK": -0.079}, "added_as_percent_of_the_clean": {"r²SCAN": -7, "PBEsol": -7, "LAK": -8}, "agreement": "All 3 methods with a value have it lower the resistance, by 7% to 8%.", "in_r²SCAN": {"guest's_neighbours_within_1.25_times_its_shortest_bonds_A": {"Mo": [2.46, 2.46, 2.67, 2.67, 2.81, 2.82, 2.96, 2.96, 2.96, 2.97]}, "widening_over_the_clean_boundary_A": -0.04, "grains'_slide_from_the_start_A": 0.23, "largest_change_in_a_distance_under_3.5_A_from_the_start_A": 0.12, "guest's_Bader_charge_e": -0.54}, "notes_on_the_results": {"doubts": ["In r²SCAN and PBEsol and LAK this cell or the clean one lacks the second, refined self-consistent run, so their difference is less sure."]}}, {"guests_per_nm2": 3.46, "guests'_spacing_along_their_rows_and_between_those_A": [3.2, 9.2], "doubts": ["Some of these results are doubtful; see the notes after them."], "results": {"r²SCAN": {"specific_resistance_fOhm_m2": 0.802, "conductance_per_fOhm_m2": 0.6111, "perfect_crystal's_ballistic_conductance_per_fOhm_m2": 1.2, "percent_of_channels_reflected": 49.0, "program's_estimate_of_the_k_sum's_error_in_the_conductance_percent": 0.8}, "PBEsol": {"specific_resistance_fOhm_m2": 0.767, "conductance_per_fOhm_m2": 0.6345, "perfect_crystal's_ballistic_conductance_per_fOhm_m2": 1.24, "percent_of_channels_reflected": 48.7, "program's_estimate_of_the_k_sum's_error_in_the_conductance_percent": 0.8}, "LAK": {"specific_resistance_fOhm_m2": 0.85, "conductance_per_fOhm_m2": 0.5833, "perfect_crystal's_ballistic_conductance_per_fOhm_m2": 1.16, "percent_of_channels_reflected": 49.6, "program's_estimate_of_the_k_sum's_error_in_the_conductance_percent": 0.8}}, "clean_boundary's_specific_resistance_fOhm_m2": {"r²SCAN": 0.861, "PBEsol": 0.811, "LAK": 0.937}, "added_resistance_fOhm_m2": {"r²SCAN": -0.059, "PBEsol": -0.044, "LAK": -0.087}, "added_as_percent_of_the_clean": {"r²SCAN": -7, "PBEsol": -5, "LAK": -9}, "agreement": "All 3 methods with a value have it lower the resistance, by 5% to 9%.", "in_r²SCAN": {"guest's_neighbours_within_1.25_times_its_shortest_bonds_A": {"Mo": [2.43, 2.43, 2.66, 2.66, 2.74, 2.75, 2.87, 2.87, 2.99, 2.99]}, "widening_over_the_clean_boundary_A": -0.16, "grains'_slide_from_the_start_A": 0.28, "largest_change_in_a_distance_under_3.5_A_from_the_start_A": 0.18, "guest's_Bader_charge_e": -0.57}, "notes_on_the_results": {"doubts": ["In r²SCAN and PBEsol and LAK this cell or the clean one lacks the second, refined self-consistent run, so their difference is less sure."]}}], "the_boundary": {"about": "In r²SCAN, for the clean boundary in the periodic bicrystal. A bond joins atoms within 3.8 Å. An atom is disturbed if its neighbours lie, as a root mean square, over a tenth of the shortest bond from their places in either grain.", "lattice_constants_A": [3.151, 3.151, 3.151], "energy_J_m2": 2.053, "excess_volume_A3_per_A2": 0.22, "repeat's_area_A2": 28.9, "the_boundary's_plane_is": "a glide plane", "disturbed_atoms_per_nm2": 34.6, "net_bonds_missing_per_nm2": 6.9, "shortest_distances_A": {"bicrystal": {"Mo–Mo": 2.45}, "bulk": {"Mo–Mo": 2.73}}}, "structure_at_3.46_guests_per_nm2": {"guest's_place_among_the_atoms_between_counted_from_0": 17, "repeat_in_the_plane_A": [[3.1508, 0.0, 0.0], [-1.5754, 9.186, 0.0]], "lower_crystal": {"fills_the_heights_below_A": 3.356, "vectors_A": [[3.1508, 0.0, 0.0], [1.5754, 9.186, 0.0], [1.5754, 2.1614, 0.5404]], "atoms_A": [["Mo", 1.976, 3.391, 6.868]]}, "atoms_between_A": [["Mo", -1.174, 8.794, 3.626], ["Mo", 1.974, 1.768, 4.169], ["Mo", 0.395, 3.931, 4.707], ["Mo", 1.974, 6.092, 5.248], ["Mo", 0.404, 8.257, 5.795], ["Mo", 0.401, 1.227, 6.329], ["Mo", 1.97, 3.381, 6.869], ["Mo", 0.4, 5.564, 7.402], ["Mo", -1.166, 7.71, 7.954], ["Mo", 1.986, 0.682, 8.507], ["Mo", 0.37, 2.816, 9.013], ["Mo", 1.938, 5.033, 9.507], ["Mo", 0.482, 7.194, 10.186], ["Mo", 0.513, 0.133, 10.6], ["Mo", 1.811, 2.249, 11.306], ["Mo", 0.21, 4.432, 11.497], ["Mo", -0.806, 6.625, 12.568], ["Cu", 0.77, 8.773, 12.57], ["Mo", 1.332, 4.432, 13.64], ["Mo", -0.269, 2.25, 13.83], ["Mo", 1.025, 0.134, 14.538], ["Mo", 1.06, 7.194, 14.951], ["Mo", -0.396, 5.035, 15.628], ["Mo", 1.172, 2.816, 16.123], ["Mo", 2.706, 0.686, 16.628], ["Mo", -0.446, 7.711, 17.183], ["Mo", 1.14, 5.565, 17.735], ["Mo", -0.43, 3.387, 18.267], ["Mo", 1.139, 1.23, 18.809], ["Mo", 1.137, 8.261, 19.337], ["Mo", -0.434, 6.097, 19.89], ["Mo", 1.145, 3.932, 20.432], ["Mo", 2.717, 1.773, 20.967], ["Mo", -0.438, 8.799, 21.509], ["Mo", 1.139, 6.639, 22.046], ["Mo", -0.433, 4.475, 22.589]], "upper_crystal": {"fills_the_heights_above_A": 22.861, "vectors_A": [[-3.1508, 0.0, 0.0], [-1.5754, -9.186, 0.0], [-1.5754, -2.1614, 0.5404]], "atoms_A": [["Mo", -0.437, 6.098, 19.889]]}}, "run_times": ["r²SCAN relaxation between two leads, in our DFT code (62 atoms): 21 s on one H200.", "r²SCAN relaxation of a bicrystal and its third vector, in our DFT code, 2 runs (144 atoms): 219 to 356 s each on 32 vCPUs (AMD EPYC 9755, Intel Xeon).", "r²SCAN relaxation between two leads, in our DFT code, 2 runs (62 to 186 atoms): 102 to 602 s each on 32 vCPUs (AMD EPYC 9755).", "r²SCAN transmission in our DFT code, 3 runs (92 to 276 atoms): 106 to 490 s each on one H100.", "PBEsol transmission in our DFT code, 3 runs (92 to 276 atoms): 105 to 333 s each on one H100.", "LAK transmission in our DFT code, 2 runs (92 to 276 atoms): 137 to 521 s each on one H100.", "LAK transmission in our DFT code (92 atoms): 1,602 s on 32 vCPUs (AMD EPYC).", "r²SCAN relaxation of a bicrystal and its third vector, in our DFT code, 2 runs (48 atoms): 49 to 262 s each on 16 vCPUs (Intel Xeon, Intel Xeon 6975P-C)."]}